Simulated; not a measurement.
{"formula": "Sr2ZnSbAs", "space_group": "Cmc2_1", "property": "piezoelectric response", "method": {"name": "r²SCAN+rVV10, from the Berry phases and stresses of strained cells, the Born charges and the vibrations at Γ, at 0 K, with the response to a field in r²SCAN", "program": "dft", "known_error": "In our tests of r²SCAN on three crystals like wurtzite, d₃₃ was 2 to 20% from the measured one, and a soft crystal's coefficients, or those whose electrons' and atoms' parts largely cancel, can be much further off."}, "notes": ["The coefficients are the independent ones of one domain, in Voigt's notation, with x along a and y in the plane of a and b. e is for a held strain, and d for a free crystal. Both change sign in the inverted crystal.", "The values leave out spin–orbit coupling."], "caution": "The crystal's structure or ground state is in some doubt; see the notes after the results.", "values": {"largest_longitudinal_e_C_per_m2": 0.55, "largest_longitudinal_d_pC_per_N": 13.9, "largest_shear_d_pC_per_N": 27.7, "size_of_hydrostatic_d_pC_per_N": 0.6, "largest_longitudinal_g_mV_m_per_N": 83.8, "largest_thickness_coupling_k2_percent": 2.8, "largest_shear_thickness_coupling_k2_percent": 9.0, "largest_clamped_film_e31f_C_per_m2": 0.83, "largest_harvesting_figure_GPa": 4.4, "e_C_per_m2": {"e15": -0.04, "e24": -0.47, "e31": 0.0, "e32": -0.63, "e33": 0.55}, "d_pC_per_N": {"d15": -1.0, "d24": -27.7, "d31": 0.0, "d32": -13.6, "d33": 13.0}, "elastic_constants_GPa": {"C11": 91.2, "C12": 29.7, "C13": 30.6, "C22": 70.5, "C23": 25.4, "C33": 68.4, "C44": 17.0, "C55": 35.8, "C66": 35.1}}, "structure": {"cell": {"a": 4.46, "b": 16.571, "c": 7.904}, "sites": [["Sr", "4a", 0, 0.0339, 0], ["Sr", "4a", 0, 0.2193, 0.3568], ["Zn", "4a", 0, 0.409, 0.1536], ["Sb", "4a", 0, 0.429, 0.7935], ["As", "4a", 0, 0.1625, 0.728]], "relaxed_in": "r²SCAN+rVV10", "starting_structure": "a calculated one from the Open Quantum Materials Database"}, "ground_state": {"method": "r²SCAN+rVV10", "program": "dft", "energy_above_hull_meV_per_atom": 23, "magnetic_order": "none"}, "notes_on_the_results": {"notes": ["The longitudinal e is largest in size along c, at +0.55 C/m². Of that, +0.18 comes from the electrons with the atoms held, and +0.37 from the atoms' shifts, which follow the vibration at 161 cm⁻¹ (62% As, 21% Zn and 16% Sr, by kinetic energy).", "A plate's most nearly longitudinal thickness vibration has a coupling k² of up to 2.8%, with the plate's normal along c. Along it, the static permittivity with the cell held is 17.3, and the stiffness against stretching is 68 GPa. A shear thickness vibration's k² is up to 9.0%, with the normal along (x, y, z) = (0.00, 0.50, 0.87). Its motion is along (x, y, z) = (0.00, 0.89, −0.46), with an e of 0.56 C/m² in size and a stiffness at zero field of 20.7 GPa. The static permittivity along that normal is 17.2.", "In a film that its substrate holds in the plane, the transverse coefficient e₃₁,f, which is the charge on its faces for a stretch in the plane, is up to 0.83 C/m² in size, with the film's normal along c. With that normal, e₃₁,f is −0.83 C/m² for a stretch along (x, y, z) = (0.00, 1.00, 0.00), against −0.25 for one across that. Of the −0.83, −0.12 comes from the electrons with the atoms held, and −0.71 from the atoms' shifts. The harvesting figure e₃₁,f²/ε is up to 4.4 GPa, with the normal along c, where the film's relative permittivity is 17.8.", "In size, the largest longitudinal d is 13.9 pC/N, along (x, y, z) = (0.00, 0.86, 0.50). The largest voltage coefficient g of a plate with electrodes on its faces, which is d over the free crystal's permittivity, both along its normal, is 83.8 mV m/N, along (x, y, z) = (0.00, 0.87, 0.50). The largest shear coefficient of any cut is 27.7 pC/N in size, with the field along b, and the shear in a plane that contains the field. The hydrostatic coefficient, which is the polarisation that an equal pressure on all sides gives, is 0.6 pC/N in size. For a field along the polar axis, in whichever sense gives the larger result, the least of the three principal strain coefficients is −13.0 pC/N.", "The remaining notes are on the crystal's structure and ground state.", "In r²SCAN+rVV10, a gap as narrow as this crystal's is often half the real one, or less."]}, "run_times": {"this_property": ["r²SCAN+rVV10 finite-difference Γ-point phonons with their ground state (10 atoms, 160 k-points): 6.2 min on 16 vCPUs (Intel Xeon).", "r²SCAN DFPT permittivity and Born charges with their ground state (10 atoms, 160 k-points, further k-points of its own for the field's response): 45 s on 16 vCPUs (AMD EPYC).", "r²SCAN+rVV10 single point with Berry-phase polarisation, 7 runs (10 atoms, 600 k-points): 20 to 74 s each on 16 vCPUs, summing to 6.3 min.", "Together these used 3.5 vCPU-hours."]}}